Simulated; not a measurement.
{"formula": "AgCuBrCl2", "space_group": "P-1", "property": "effective masses", "method": {"name": "r²SCAN+rVV10 without spin–orbit coupling or phonons, as the bare bands' conductivity masses, averaged over each edge's carriers at 300 K", "program": "The DFT code and BoltzTraP2 26.3.1"}, "notes": ["A carrier's mass is the harmonic mean over directions.", "The distance to the next band is the least at one k-point, among the states within 0.1 eV of the edge.", "The moments are held in their order, which a real crystal may have lost at 300 K. Another order, even of nearly the same energy, can halve or double a heavy mass.", "Values are capped at 50 mₑ. A heavier mass is only rough, and the interpolation's noise can make it far too light.", "The remaining notes are on the crystal's structure and ground state.", "r²SCAN binds monovalent Cu in halides too weakly against divalent Cu and the metal, by 0.3 to 0.5 eV for each Cu atom in our tests against measurement. So it makes the real CuCl, CuBr and CuI unstable, and halides with less Cu too stable.", "Without a U, the gap in r²SCAN+rVV10 of a compound with moments on an open d shell can be several times too narrow.", "r²SCAN+rVV10 can choose the wrong magnetic order, or give one to a crystal that really has none."], "caution": "Some of these results are doubtful; see the notes after them.", "values": {"electron_mass_mₑ": 16, "electron_masses_by_direction_mₑ": {"at 15° from [1−10]": 9.1, "at 14° from [10−1]": 15, "at 20° from [111]": "over 50"}, "electron_density_of_states_mass_mₑ": 14, "effective_density_of_conduction_states_at_300_K_per_cm3": 1.3e+21, "distance_to_the_next_conduction_band_of_its_spin_eV": 0.04, "hole_mass_mₑ": 5.3, "hole_masses_by_direction_mₑ": {"at 17° from [01−1]": 2.7, "at 33° from the normal to the bc plane": 6.2, "at 17° from [111]": 22}, "hole_density_of_states_mass_mₑ": 9.4, "effective_density_of_valence_states_at_300_K_per_cm3": 7.2e+20, "distance_to_the_next_valence_band_of_its_spin_eV": 0.0}, "structure": {"cell": {"a": 3.885, "b": 6.676, "c": 8.907, "alpha": 83.01, "beta": 79.65, "gamma": 75.91}, "sites": [["Ag", "2i", 0.0059, 0.1978, 0.0594], ["Cu", "2i", 0.2923, 0.3842, 0.6532], ["Br", "2i", 0.4359, 0.0375, 0.7823], ["Cl", "2i", 0.1912, 0.5108, 0.1658], ["Cl", "2i", 0.2061, 0.7069, 0.5227]], "relaxed_in": "r²SCAN+rVV10", "starting_structure": "a calculated one from the Alexandria database"}, "ground_state": {"method": "r²SCAN+rVV10", "program": "dft", "energy_above_hull_meV_per_atom": 34, "magnetic_order": "antiferromagnetic"}, "notes_on_the_results": {"notes": ["Electrons: 9.12 mₑ at 15° from [1−10], 14.6 at 14° from [10−1] and 110 at 20° from [111], with a harmonic mean of 16.1. Their density-of-states mass, with all bands and valleys, is 13.9 mₑ. At the edge's own wavevector, the next band of its spin lies 0.11 eV higher. Among the states within 0.1 eV of the edge, that vertical distance falls to about 0.04 eV.", "HSE06 puts a band edge in another valley, so the masses may differ from these.", "The gap of these bands, 0.79 eV, is well under HSE06's, 2.03, but HSE06 can overstate the gaps of such compounds, so either may be the nearer.", "The magnetic cell is twice as large as the crystal's primitive cell. That folds the bands, so the next band can be the same one, brought from another wavevector.", "The remaining notes are on the crystal's structure and ground state.", "The crystal's relaxation began in space group P2_1/m with 10 atoms in the primitive cell, and didn't keep that symmetry."], "on_the_method": {"known_error": "We have no test on magnets or on bands as narrow as its electrons' and holes', whose masses depend strongly on the functional, and whose real carriers often hop as small polarons."}}, "run_times": {"this_property": ["r²SCAN+rVV10 single point with band energies, 8 runs (20 atoms, 240 k-points, spin-polarised): from 38 s (bands at 2 k-points) to 4.0 min (bands at 302 k-points) on 16 vCPUs, summing to 21 min.", "BoltzTraP2, band interpolation and Boltzmann transport (20 atoms, 18 bands, 599 irreducible k-points): 12 s on 4 vCPUs (AMD EPYC).", "Together these used 5.6 vCPU-hours."]}}